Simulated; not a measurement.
{"formula": "Mg5Rh6P", "space_group": "Immm", "property": "optical response and colour of a metal", "method": {"name": "r²SCAN", "program": "dft", "known_error": "In our tests on 21 metals, its reflectance near 633 nm missed the measured one by 4 percentage points in the median, but by 19 to 28 in copper, TiN and AuAl₂, and in an earlier test by 38 in VN."}, "notes": ["The spectrum is that of independent particles, without local fields or spin–orbit coupling. The free electrons' damping isn't calculated, but taken as 0.1 eV. The transitions between bands are smeared by 0.1 eV, and their lifetimes, which would smooth peaks and dips, are left out.", "A reflectance is a flat surface's at normal incidence, and the colour is that of its mirror reflection in daylight. They and ε are means over polarisations. The film is free-standing and has that mean ε, and the sunlight is AM1.5G. The sphere is far smaller than the wavelength, and a value for a range is a mean over photon energy.", "The lowest plasmon is taken as the first energy at which ε₁ rises through zero with an ε₂ under 2, or under 5 if that zero is sharp. The strongest peak of energy loss can lie far higher. Over 8 eV ε₁ often grazes zero, so the plasmon can be many eV wide, and another zero could have counted. Its energy hasn't been tested against measurement."], "structure": {"cell": {"a": 4.312, "b": 6.147, "c": 12.834}, "sites": [["Mg", "2a", 0, 0, 0], ["Mg", "4i", 0, 0, 0.3203], ["Mg", "4j", 0.5, 0, 0.1637], ["Rh", "4h", 0, 0.2232, 0.5], ["Rh", "8l", 0, 0.2659, 0.1552], ["P", "2d", 0.5, 0, 0.5]], "relaxed_in": "r²SCAN", "starting_structure": "a calculated one from the Alexandria database"}, "values": {"unscreened_plasma_energy_of_free_electrons_eV": 4.57, "least_unscreened_plasma_energy_over_polarisations_eV": 4.04, "polarisation_of_plasmon_and_onset": "along b", "lowest_plasmon_eV": 17.48, "interband_onset_eV": null, "reflectance_percent": {"450 nm": 50, "550 nm": 54, "633 nm": 58, "650 nm": 59}, "permittivity_at_633_nm": {"ε1": -5.0, "ε2": 17}, "interband_ε2": {"0.5 eV": 45, "0.75 eV": 32, "1 eV": 29, "1.25 eV": 21, "1.5 eV": 20, "2 eV": 16, "3 eV": 11, "5 eV": 7.1}, "plasmonic_quality_−ε1/ε2_at_633_nm": 0.29, "colour_CIELAB": {"L*": 78, "a*": 0, "b*": 4, "C*": 4}, "sunlight_absorbed_by_an_opaque_piece_percent": 40, "daylight_through_a_10_nm_film_percent": 28, "width_of_hyperbolic_range_eV": 0.0, "absorption_of_a_small_sphere_in_water_um2_per_um3": {"400 to 700 nm": 20, "700 to 1350 nm": 6.2}, "mean_interband_ε2_from_800_to_2500_nm": 28}, "ground_state": {"method": "r²SCAN", "program": "dft", "energy_above_hull_meV_per_atom": 0, "magnetic_order": "none"}, "notes_on_the_results": {"notes": ["The free electrons' plasma energy is 4.57 eV (4.8 along a, 4.8 along b and 4.0 along c). The plasmon is given for light polarised along b, where the crystal conducts best. That polarisation's ε₁ first rises through zero at 1.43 eV, but with an ε₂ of 17 that is too damped to count as a plasmon. The lowest zero that is sharp, or has little loss, is the plasmon at 17.48 eV.", "For light polarised along b, the ε₂ of the transitions between bands is already over 1 at 0.3 eV, the lowest energy that is looked at, so no onset is given. A clear window, in which it stays under 1 just above the plasmon, is looked for only where the plasmon lies under 5 eV.", "At 633 nm, depending on the polarisation, it reflects 56% along a, 61% along b and 56% along c, a contrast of 5 points.", "The absorption of a small sphere of it in water has no strong, clear peak between 0.5 and 5 eV, but rises to 57 μm² per μm³ by 5 eV. The sphere's plasmon needs ε₁ near −3.5 and a small ε₂.", "From 6.39 eV to 7.06 eV, ε₁ is negative for one polarisation and positive for another, and that is the widest of several such stretches. But to count as hyperbolic it has to be larger in size than ε₂ in both, and no such range is 0.05 eV wide. Within that stretch it comes nearest at 6.73 eV, where ε is 0.30 + 3.8i along a, −0.05 + 4.5i along b and −0.30 + 4.0i along c."]}, "run_times": {"this_property": ["r²SCAN single point with independent-particle optics (12 atoms, 360 k-points, 180-point k-mesh for the optics, 163 bands, k·p interpolation between the k-points): 2.7 min on 4 vCPUs (AMD EPYC)."]}}